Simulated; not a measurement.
{"formula": "ZnScRhO4", "space_group": "Imma", "property": "Seebeck coefficient against doping and temperature", "of": {"carriers": "electrons"}, "method": {"name": "Boltzmann equation at a constant relaxation time, on r²SCAN's bands with spin–orbit coupling", "program": "The DFT code and BoltzTraP2 26.3.1", "known_error": "In our only tests with gaps over 1 eV in r²SCAN, on three oxides and TiCoSb, whose gaps reach 2.2 eV, it fell short of all 14 measured coefficients, typically by a third."}, "notes": ["BoltzTraP2 interpolated the bands from 113 k-points that symmetry leaves distinct, and misses further points near the edges by about 1 meV.", "Each mass is that of one parabolic band with as many electrons and the same conductivity or Seebeck coefficient. Those are of the electrons alone, and count the undoped crystal's own among them.", "The values without an axis are for grains of all orientations side by side.", "While one sign of carrier conducts, the coefficient depends on how the relaxation time changes with energy, and not on its length. The second set of values has scattering in proportion to the density of states, which in doped crystals missed measurements by more, nearly always falling short, and sometimes had the wrong sign.", "Doping only moves the Fermi level in the static crystal's bands, which is crude at 10²¹ per cm³. Phonon drag and polarons are left out, and whether the crystal can be so doped or so heated isn't calculated.", "The remaining notes are on the crystal's structure and ground state.", "The gap of an oxide of Zn, Cd, In or tetravalent Sn in r²SCAN is often half the real one."], "caution": "Some of these results are doubtful; see the notes after them.", "structure": {"cell": {"a": 6.128, "b": 6.156, "c": 8.406}, "sites": [["Zn", "4e", 0, 0.25, 0.6168], ["Sc", "4a", 0, 0, 0], ["Rh", "4c", 0.25, 0.25, 0.25], ["O", "8h", 0, 0.0238, 0.2514], ["O", "8i", 0.2301, 0.25, 0.0042]], "relaxed_in": "r²SCAN", "starting_structure": "a calculated one from the Alexandria database"}, "values": {"net_doping_per_cm3": [1e+18, 1e+19, 1e+20, 1e+21], "seebeck_coefficient_microvolt_per_K": {"300 K": [-430, -238, -83, -56], "600 K": [-529, -334, -161, -98], "900 K": [-605, -416, -237, -131]}, "seebeck_coefficient_with_scattering_by_density_of_states_microvolt_per_K": {"300 K": [-380, -192, -52, 3], "600 K": [-468, -272, -96, 11], "900 K": [-519, -324, -137, -5]}, "seebeck_coefficient_by_axis_microvolt_per_K": {"a": {"300 K": [-430, -237, -82, -59], "600 K": [-529, -333, -161, -102], "900 K": [-605, -418, -240, -136]}, "b": {"300 K": [-429, -237, -82, -53], "600 K": [-526, -330, -157, -94], "900 K": [-603, -410, -231, -128]}, "c": {"300 K": [-432, -239, -85, -55], "600 K": [-533, -337, -165, -98], "900 K": [-608, -420, -241, -130]}}, "conductivity_over_relaxation_time_1e18_per_ohm_m_s": {"300 K": [0.045, 0.45, 4.2, 33], "600 K": [0.042, 0.42, 4.0, 32], "900 K": [0.039, 0.38, 3.7, 29]}, "conductivity_over_relaxation_time_by_axis_1e18_per_ohm_m_s": {"a": {"300 K": [0.04, 0.4, 3.7, 30], "600 K": [0.037, 0.37, 3.5, 29], "900 K": [0.035, 0.34, 3.3, 27]}, "b": {"300 K": [0.052, 0.52, 4.9, 35], "600 K": [0.049, 0.49, 4.6, 33], "900 K": [0.044, 0.43, 4.1, 31]}, "c": {"300 K": [0.043, 0.42, 4.1, 34], "600 K": [0.041, 0.41, 4.0, 33], "900 K": [0.039, 0.38, 3.7, 30]}}, "undoped_seebeck_coefficient_microvolt_per_K": {"600 K": -590, "900 K": -435}, "undoped_seebeck_coefficient_with_scattering_by_density_of_states_microvolt_per_K": {"600 K": -966, "900 K": -657}, "undoped_seebeck_coefficient_by_axis_microvolt_per_K": {"a": {"600 K": -428, "900 K": -330}, "b": {"600 K": -834, "900 K": -596}, "c": {"600 K": -499, "900 K": -374}}, "undoped_conductivity_over_relaxation_time_1e18_per_ohm_m_s": {"600 K": 6.7e-05, "900 K": 0.0058}, "undoped_conductivity_over_relaxation_time_by_axis_1e18_per_ohm_m_s": {"a": {"600 K": 6.5e-05, "900 K": 0.0056}, "b": {"600 K": 6.9e-05, "900 K": 0.0058}, "c": {"600 K": 6.8e-05, "900 K": 0.006}}, "undoped_carriers_of_each_sign_per_cm3": {"600 K": 1300000000000000.0, "900 K": 1.2e+17}, "fermi_level_above_the_conduction_band_bottom_eV": {"300 K": [-0.06, 0.0, 0.12, 0.38], "600 K": [-0.19, -0.06, 0.09, 0.36], "900 K": [-0.34, -0.16, 0.04, 0.32]}, "conductivity_mass_in_electron_masses": {"300 K": [0.63, 0.63, 0.67, 0.85], "600 K": [0.66, 0.67, 0.7, 0.89], "900 K": [0.73, 0.73, 0.76, 0.96]}, "seebeck_mass_in_electron_masses": {"300 K": [0.61, 0.61, 0.63, 1.9], "600 K": [0.66, 0.66, 0.73, 1.8], "900 K": [0.84, 0.85, 0.95, 1.7]}, "highest_power_factor_over_relaxation_time_1e10_W_per_m_K2_s": {"300 K": 10, "600 K": 30, "900 K": 50}, "doping_at_that_power_factor_per_cm3": {"300 K": 1e+21, "600 K": 1e+21, "900 K": 1e+21}, "seebeck_coefficient_at_that_power_factor_microvolt_per_K": {"300 K": -56, "600 K": -98, "900 K": -131}, "with_a_coefficient_of_at_least_100_microvolt_per_K": {"highest_power_factor_over_relaxation_time_1e10_W_per_m_K2_s": {"300 K": 3.2, "600 K": 29}, "doping_at_that_power_factor_per_cm3": {"300 K": 4e+19, "600 K": 9e+20}, "seebeck_coefficient_at_that_power_factor_microvolt_per_K": {"300 K": -133, "600 K": -101}}, "gap_of_these_bands_eV": 1.17}, "ground_state": {"method": "r²SCAN", "program": "dft", "energy_above_hull_meV_per_atom": 5, "magnetic_order": "none"}, "notes_on_the_results": {"notes": ["The bands have a gap of 1.17 eV, against a gap of 1.16 eV without spin–orbit coupling.", "Within 0.3 eV of their bottom, the conduction bands have minima at the zone-boundary point k = (0, 0, 1) (one valley). Here k is in the reciprocal axes of the conventional cell. Valleys with a barrier of under 15 meV between them count as one.", "The undoped values hang on the gap, and the coefficient above all on the assumption that electrons and holes have the same relaxation time. At 600 K they hold only for a perfect crystal, since a real one's defects can outnumber so few carriers. At 600 K the coefficient can be tens of μV/K off, since the sums count no state over 18 kT from the Fermi level. At 300 K the gap is too wide for the sums to give them.", "The highest power factor is sought among the dopings of 10¹⁷ to 10²¹ per cm³ that give the coefficient the carriers' own sign, and leave the Fermi level within 0.5 eV of the gap. At 300, 600 and 900 K it is still rising at one of those limits. At 300 and 600 K its coefficient is under 100 μV/K in size, so the carriers' own conduction of heat would leave a poor thermoelectric."]}, "run_times": {"this_property": ["r²SCAN+SOC single point with band energies, 3 runs (14 atoms, 4×4×4 k-mesh): from 12 s (bands at 31 k-points) to 19 s (bands at 60 k-points) on 16 vCPUs (AMD EPYC), summing to 45 s.", "BoltzTraP2, band interpolation and Boltzmann transport (14 atoms, 9 bands, 113 irreducible k-points): 5 s on 4 vCPUs (AMD EPYC).", "BoltzTraP2, band interpolation and search for valleys (14 atoms, 9 bands, 113 irreducible k-points): 2 s on 4 vCPUs (AMD EPYC).", "Together these used 12 vCPU-minutes."]}}